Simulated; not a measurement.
{"formula": "CrNp2Cl8", "space_group": "C2/m", "property": "relaxed structure and formation energy", "method": {"name": "r²SCAN+U+rVV10 (U = 1 eV on Cr)", "program": "dft", "known_error": "On oxides and halides with a U in our tests, it missed measured formation enthalpies by 0.03 eV per atom and volumes by 2% on average."}, "notes": ["A learned potential took the relaxation's first steps, and DFT finished it. No distortion of lower symmetry was looked for, except any that an order of spins or orbitals brings, so the crystal may be unstable against one.", "The values with spin–orbit coupling rest on a further run, with no atom moved and the spins started along c. All the others leave it out. With Pa to Cm we haven't tested the coupling's effect on the formation energy against measurement, and it can differ much between functionals and between programs.", "The hull is built from a list of measured and predicted phases of these elements, in the same method. Most of those were relaxed by a learned potential and then loosely by DFT, which in a few left the potential's cell as it was.", "The energies of the metals with a U, and of O₂, F₂ and Cl₂, each have a shift that is fitted to measured formation enthalpies.", "A label such as Cl1 counts that element's sites, in the structure's order.", "The formation energy is relative to Cr's fitted energy, α-Np and Cl₂'s fitted energy.", "Our list of phases has no other structure of this formula, so none was compared.", "A partly filled 5f shell has several states in r²SCAN, and a calculation can end in one that is up to 0.1 eV per atom above the lowest, with another gap and another ranking of the magnetic orders.", "The moments on neptunium are the spins alone, without the orbital moment, which opposes the spin and is usually as large or larger. The real moments on neptunium, and their order, may be quite different, or they may vanish.", "Neptunium has no stable isotope, so this crystal is radioactive.", "r²SCAN+U+rVV10 can choose the wrong magnetic order, or give one to a crystal that really has none."], "caution": "Some of these results are doubtful; see the notes after them.", "structure": {"cell": {"a": 19.519, "b": 3.975, "c": 7.295, "beta": 95.48}, "sites": [["Cr", "2a", 0, 0, 0], ["Np", "4i", 0.3475, 0, 0.671], ["Cl", "4i", 0.1038, 0, 0.535], ["Cl", "4i", 0.1232, 0, 0.0313], ["Cl", "4i", 0.2585, 0, 0.312], ["Cl", "4i", 0.4917, 0, 0.7718]], "relaxed_in": "r²SCAN+U+rVV10 (U = 1 eV on Cr)", "before_relaxation": {"source": "a calculated one from the Alexandria database", "space_group": "C2/m", "cell": {"a": 20.567, "b": 3.899, "c": 8.105, "beta": 101.86}, "sites": [["Cr", "2a", 0, 0, 0], ["Np", "4i", 0.3493, 0, 0.6611], ["Cl", "4i", 0.1069, 0, 0.522], ["Cl", "4i", 0.1194, 0, 0.0643], ["Cl", "4i", 0.2528, 0, 0.3337], ["Cl", "4i", 0.4917, 0, 0.7925]]}}, "values": {"formation_energy_eV_per_atom": -2.09, "energy_above_hull_meV_per_atom": 58, "band_gap_eV": 1.2, "gap_is_direct": true, "least_direct_gap_eV": 1.2, "density_g_per_cm3": 4.77, "volume_Å3_per_atom": 25.61, "magnetic_order": "ferrimagnetic", "kind_of_order_is_decided_in_this_method": false, "net_moment_μB_per_formula_unit": 4.0, "formation_energy_with_spin_orbit_eV_per_atom": -2.047, "band_gap_with_spin_orbit_eV": 1.2, "dimensions_of_bonding": 2, "is_polar": false, "nearest_neighbours_Å": {"Cr–Cl": 2.39, "Np–Cl": 2.72}, "neighbours": {"Cr": "6 Cl (2 at 2.39 and 4 at 2.59 Å) [CrCl₆ octahedron, angles 80 to 100°]", "Np": "8 Cl at 2.72 to 3.00 Å", "Cl1": "2 Np at 2.72 Å (94° apart)", "Cl2": "1 Cr at 2.39 Å and 2 Np at 2.96 Å", "Cl3": "3 Np (2 at 2.88 and 1 at 3.00 Å)", "Cl4": "2 Cr at 2.59 Å and 1 Np at 2.84 Å"}, "shortest_distances_of_other_pairs_Å": {"Cr–Cr": 3.98, "Np–Np": 3.98}, "lowest_mixture_of_other_formulas": [{"formula": "NpCl3", "space_group": "P6_3/m", "share_of_atoms": 0.727, "formation_energy_eV_per_atom": -2.449, "structure_is_from": "the Materials Project"}, {"formula": "CrCl2", "space_group": "Pnnm", "share_of_atoms": 0.273, "formation_energy_eV_per_atom": -1.346, "structure_is_from": "the Materials Project"}], "energy_above_that_mixture_meV_per_atom": 58}, "notes_on_the_results": {"notes": ["Through its 6 Cl, Cr shares edges with 2 Cr and 4 Np. Through its 8 Cl, Np shares faces with 2 Np, and edges with 2 Cr and 2 Np.", "The strongest bonds, judged by their lengths, form layers, and the shortest contact between those is Cl–Cl at 3.53 Å.", "The magnetic order is undecided, since the lowest states are too close to rank with confidence.", "Occupations of the d shells' natural orbitals, out of 1 for each spin, with U = 1 eV on Cr: Cr, majority 0.99 × 3, 0.98, 0.26 and minority 0.16, 0.10, 0.04 × 2, 0.03.", "The electrons with a U may settle in several states, and this is the lowest that a search found in this cell.", "The band gap is direct, at Γ. Both edges of the gap belong to the minority spin. r²SCAN puts the filled 5f levels of neptunium too high and the empty ones too low, so the real gap may be much wider than r²SCAN's, as it was by 1.5 to 2 eV in our tests of three dioxides."]}, "run_times": {"relaxation_and_ground_state": ["The learned potential PET-OMat, first guess at the structure, which DFT may not use (11 atoms): 14 s on 4 vCPUs (AMD EPYC).", "r²SCAN+U+rVV10 single point, 15 runs (spin-polarised): from 38 s (11 atoms, 36 k-points, light settings) to 2.8 min (11 atoms, 36 k-points) on 4 vCPUs (Intel Xeon), summing to 17 min.", "r²SCAN+U+rVV10 single point, 15 runs (spin-polarised, light settings): from 15 s (11 atoms, 60 k-points) to 2.1 min (44 atoms, 10 k-points) on 16 vCPUs (Intel Xeon), summing to 12 min.", "r²SCAN+U+rVV10 search for the lowest filling of the orbitals, 2 runs (11 atoms, 10 k-points, spin-polarised, light settings): 56 to 85 s each on 4 vCPUs (Intel Xeon).", "r²SCAN+U+rVV10 relaxation, 8 runs (spin-polarised): from 47 s (11 atoms, 36 k-points, 2 steps) to 5.6 min (22 atoms, 24 k-points, 9 steps) on 16 vCPUs (Intel Xeon), summing to 23 min.", "r²SCAN+U+rVV10 single point with band energies, 3 runs (11 atoms, spin-polarised): from 30 s (25 k-points, bands at 15 k-points) to 77 s (150 k-points, bands at 100 k-points) on 16 vCPUs (Intel Xeon), summing to 2.8 min.", "r²SCAN+U+rVV10+SOC single point with band energies (11 atoms, 25 k-points, bands at 15 k-points): 2.6 min on 16 vCPUs (Intel Xeon).", "Together these used 12 vCPU-hours."]}}